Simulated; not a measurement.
{"formula": "ErPt2Si2", "space_group": "P4/nmm", "property": "Raman spectrum", "method": {"name": "harmonic modes at Γ, from force constants by perturbation theory in r²SCAN", "program": "Our DFT code, with our own scripts for the modes and their symmetries", "known_error": "In our tests on 8 metals, half of 23 measured Raman lines were met within 2.1%, but three were 13 to 15% off."}, "notes": ["Only a few kinds of bond are examined in naming a mode's motion, so it may also stretch others.", "The lines' areas aren't calculated.", "The k-points can move a metal's low modes far: in our tests a denser mesh raised one by half in one metal, and made a large imaginary one real in another.", "Our tests of these vibrations against measurement had no crystal with a partly filled 4f shell in the core.", "The values leave out spin–orbit coupling.", "The remaining notes are on the crystal's structure and ground state.", "Er is calculated as trivalent, with its 4f electrons held in the core, so their moment and levels are left out. Its PAW file is pslibrary's, regenerated with an added f projector that was set by agreement with VASP.", "The ground state's values with spin–orbit coupling are our DFT code's without it, plus the changes that VASP finds in r²SCAN, since our DFT code can't add it with our PAW files that hold 4f electrons in the core."], "caution": "Some of these results are doubtful; see the notes after them.", "structure": {"origin_choice": 2, "cell": {"a": 4.136, "c": 9.886}, "sites": [["Er", "2c", 0.25, 0.25, 0.2516], ["Pt", "2a", 0.75, 0.25, 0], ["Pt", "2c", 0.25, 0.25, 0.6258], ["Si", "2b", 0.75, 0.25, 0.5], ["Si", "2c", 0.25, 0.25, 0.865]], "relaxed_in": "r²SCAN", "starting_structure": "a calculated one from the Materials Project"}, "values": {"lines_allowed_by_symmetry": 10, "strongest_line_cm-1": null, "strongest_line_percent_of_area": null, "strongest_line_efficiency_1e-9_per_cm_per_sr": null, "total_efficiency_1e-9_per_cm_per_sr": null, "lines": [{"frequency_cm-1": 62, "symmetry": "B1g", "kinetic_energy_and_motion": "Pt 100%"}, {"frequency_cm-1": 78, "symmetry": "Eg", "kinetic_energy_and_motion": "Pt 78%"}, {"frequency_cm-1": 85, "symmetry": "Eg", "kinetic_energy_and_motion": "Er 79%, Pt 17%"}, {"frequency_cm-1": 90, "symmetry": "A1g", "kinetic_energy_and_motion": "Er 99%"}, {"frequency_cm-1": 104, "symmetry": "Eg", "kinetic_energy_and_motion": "Pt 89%"}, {"frequency_cm-1": 145, "symmetry": "A1g", "kinetic_energy_and_motion": "Pt 96%"}, {"frequency_cm-1": 291, "symmetry": "B1g", "kinetic_energy_and_motion": "Si 100%; stretches Pt–Si"}, {"frequency_cm-1": 299, "symmetry": "Eg", "kinetic_energy_and_motion": "Si 92%; stretches Pt–Si"}, {"frequency_cm-1": 355, "symmetry": "Eg", "kinetic_energy_and_motion": "Si 90%; stretches Pt–Si"}, {"frequency_cm-1": 408, "symmetry": "A1g", "kinetic_energy_and_motion": "Si 96%; stretches Pt–Si"}], "optical_modes_by_where_symmetry_allows_them": {"Raman": "3A1g + 2B1g + 5Eg", "infrared": "4A2u + 4Eu"}}, "ground_state": {"method": "r²SCAN", "program": "our DFT code", "energy_above_hull_meV_per_atom": 0, "magnetic_order_without_4f_moments": "none"}, "notes_on_the_results": {"notes": ["In r²SCAN the crystal has no gap, so any laser would be in resonance.", "A separate calculation of its harmonic spectrum, by frozen waves, found no imaginary mode at its own wavevectors."]}, "run_times": {"this_property": ["Our DFT code, r²SCAN DFPT Γ-point phonons with their ground state (10 atoms, 576 k-points): 5.9 min on 16 vCPUs (Intel Xeon)."]}}